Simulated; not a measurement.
{"formula": "MnGeO4", "space_group": "Cmmm", "property": "band gap", "method": {"name": "HSE06, without phonons or spin–orbit coupling", "program": "dft", "known_error": "In our tests on 44 magnetic insulators of 3d metals, HSE06 missed the measured gap, mostly an edge of absorption, by 0.7 eV on average, and was usually too wide."}, "notes": ["Whether the gap is direct is judged in the zone of the magnetic cell, which is twice as large as the crystal's primitive cell and folds its bands.", "The remaining notes are on the crystal's structure and ground state.", "r²SCAN+U can choose the wrong magnetic order, or give one to a crystal that really has none."], "structure": {"cell": {"a": 6.216, "b": 6.245, "c": 2.875}, "sites": [["Mn", "2a", 0, 0, 0], ["Ge", "2c", 0.5, 0, 0.5], ["O", "4g", 0.3064, 0, 0], ["O", "4j", 0, 0.1948, 0.5]], "relaxed_in": "r²SCAN+U (U = 1.7 eV on Mn)", "starting_structure": "a guess, made by putting other elements into another crystal's structure, and relaxing or resizing it with learned potentials"}, "values": {"band_gap_eV": 2.16, "gap_type": "direct", "least_direct_gap_eV": 2.16, "sizes_of_the_largest_moments_within_atomic_spheres_μB": {"Mn": 2.6}}, "ground_state": {"method": "r²SCAN+U", "program": "dft", "energy_above_hull_meV_per_atom": 0, "band_gap_eV": 1.01, "magnetic_order": "antiferromagnetic"}, "run_times": {"this_property": ["HSE06 single point with band energies (12 atoms, 72 k-points, bands at 1 k-point, spin-polarised): 22 s on 16 vCPUs (AMD EPYC)."]}}